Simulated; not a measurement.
{"formula": "HfZn2", "space_group": "P6_3/mmc", "property": "orbital make-up of the electronic states", "method": {"name": "r²SCAN, with Löwdin's projections of the states", "program": "our DFT code", "known_error": "In our tests on 61 crystals, our DFT code and VASP agreed within 0.05 eV on a centre and 1 point on a share nine times in ten, but another choice of orbitals often changes a share by 10 to 60% of itself, and typically moves a centre by 0.1 eV, or by 0.3 for an early metal's d and 0.7 for a metal's p."}, "notes": ["Our DFT code projects the states on free atoms' orbitals, made orthogonal by Löwdin's method, and our own script averages over energy, so counts and shares are approximate.", "A shell's centre is the mean energy of the middle 80% of its filled states, over all its element's atoms, and its marks are the means around their 10% and 90% points. Its count includes its share of the bonds, so a formally empty shell has one too.", "In our tests against measurement (in arXiv:1505.05245 and arXiv:2007.11150), r²SCAN put the d states of Zn and Cd 1.6 to 3.2 eV too high.", "Energies are from the Fermi level, and states are counted down to −17 eV. A shell may have gaps between its marks, so its centre is a mean and needn't be a level. Weight in a distant band can pull a mark far out, and the centre too.", "Densities of states are of both spins, and are converged to about 5%, except beside narrow peaks and in dips. Those at the Fermi level are averaged over about 0.1 eV, so beside a steep edge they take in its tail.", "The rest of the states lies in shells that aren't named, such as most elements' outer s, or in no orbital, as between the atoms. Most metals' empty p shells aren't projected on, so their neighbours' counts and shares take in part of that weight.", "These states are calculated without spin–orbit coupling, which would split Hf 5d.", "The remaining notes are on the crystal's structure and ground state.", "r²SCAN can give a metal moments that are too large, or that the real one lacks, and can choose the wrong order."], "structure": {"cell": {"a": 5.163, "c": 16.761}, "sites": [["Hf", "4e", 0, 0, 0.0921], ["Hf", "4f", "1/3", "2/3", 0.1562], ["Zn", "4f", "1/3", "2/3", 0.627], ["Zn", "6g", 0.5, 0, 0], ["Zn", "6h", 0.8384, 0.6768, 0.25]], "relaxed_in": "r²SCAN", "starting_structure": "a calculated one from the Materials Project"}, "values": {"filled_shells": {"Hf 5d": {"electrons_per_atom": 3.6, "centre_eV": -1.81, "lower_mark_eV": -5.9, "upper_mark_eV": -0.4}, "Zn 3d": {"electrons_per_atom": 9.9, "centre_eV": -7.46, "lower_mark_eV": -8.1, "upper_mark_eV": -6.9}}, "states_at_the_fermi_level_per_eV_per_atom": 0.4, "mean_states_per_eV_per_atom_in_ranges_from_the_fermi_level": {"−1.5 to 0 eV": 0.62, "−0.3 to 0 eV": 0.42, "0 to 0.3 eV": 0.47, "0 to 1.5 eV": 0.42}, "shares_at_the_fermi_level_percent": {"Hf 5d": 66, "Zn 3d": 2, "the rest": 32}, "states_at_the_fermi_level_per_eV_per_atom_of_its_element": {"Hf 5d": 0.79, "Zn 3d": 0.014}}, "ground_state": {"method": "r²SCAN", "program": "our DFT code", "energy_above_hull_meV_per_atom": 0, "magnetic_order": "ferromagnetic"}, "notes_on_the_results": {"notes": ["Within 1.5 eV of the Fermi level the density of states, per eV and atom and averaged over about 0.1 eV, is highest (0.95) at −0.80 eV. It stays above half of that from −1.83 to −0.28 eV, which reaches beyond those 1.5 eV. Within 1.5 eV of the Fermi level it is lowest (0.27) at +1.20 eV."]}, "run_times": {"this_property": ["Our DFT code, r²SCAN single point with density of states (24 atoms, 192 k-points, 900-point k-mesh for the density of states, spin-polarised): 2.4 min on 16 vCPUs (AMD EPYC)."]}}